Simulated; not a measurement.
{"formula": "ZnSiP2", "space_group": "I-42d", "property": "band gap", "method": {"name": "HSE06, without phonons or spin–orbit coupling, but for the values that name the coupling", "program": "dft", "known_error": "In our tests on 150 semiconductors to which it gave 1 to 4 eV, HSE06 missed the measured gap by 0.3 eV on average, and was up to about 1 eV too narrow in ionic ones."}, "values": {"band_gap_eV": 1.98, "gap_type": "direct", "valence_top_at": "Γ", "conduction_bottom_at": "Γ", "least_direct_gap_eV": 1.98, "band_gap_with_spin_orbit_eV": 1.98}, "measured": ["Measured: band gap 2.07 eV (chalcopyrite).", "Measured: band gap 2.13 eV (chalcopyrite, 300 K, pseudodirect, undoped).", "Measured: band gap 2.1 eV (chalcopyrite, earlier experiments on single crystals).", "Measured: smallest direct gap 2.98 eV (chalcopyrite, A transition, pseudodirect material).", "Measured: smallest direct gap 2.96 eV (chalcopyrite, 298 K, at Gamma).", "Measured: smallest direct gap 2.96 eV (298 K)."], "structure": {"cell": {"a": 5.377, "c": 10.466}, "sites": [["Zn", "4a", 0, 0, 0], ["Si", "4b", 0, 0, 0.5], ["P", "8d", 0.2668, 0.25, 0.125]], "relaxed_in": "r²SCAN", "starting_structure": "a calculated one from the Open Quantum Materials Database"}, "ground_state": {"method": "r²SCAN", "program": "dft", "energy_above_hull_meV_per_atom": 0, "band_gap_eV": 1.55, "magnetic_order": "none"}, "notes_on_the_results": {"notes": ["Spin–orbit coupling doesn't change the gap in r²SCAN on this structure, and so is taken not to change HSE06's."]}, "run_times": {"this_property": ["HSE06 single point with band energies (8 atoms, 75 k-points, bands at 2 k-points): 15 s on 16 vCPUs (AMD EPYC).", "r²SCAN+SOC single point with band energies (8 atoms, 75 k-points, with a search for the band edges): 35 s on 16 vCPUs (Intel Xeon).", "Together these used 13 vCPU-minutes.", "Of these, the runs added for a study of the band edges with spin–orbit coupling used 9.3 vCPU-minutes."]}}